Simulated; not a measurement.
{"defect": "a vacancy of O", "place": "3.9 Å from the electrode's outer plane at interface 1, in the amorphous SiO₂", "stack": "amorphous SiO₂ between TaN(001) electrodes with 4.0 more O per nm²", "series": ["A vacancy of O, in a stack of amorphous SiO₂ between TaN(001) electrodes with 4.0 more O per nm², by its depth"], "model": "The clean cell has 281 atoms and an area of 126 Å², with sides of 11.2 and 11.2 Å. It repeats the electrode and the oxide with no vacuum, so it's a shorted capacitor with two interfaces, whose outer planes of metal are 19.9 Å apart. The electrode is 5 atomic planes of stoichiometric rock-salt TaN(001). It has r²SCAN's lattice. The oxide has 5 O atoms beyond its formula for each interface. The learned potential PET-MAD melted the oxide and cooled it over 19 ps to its bulk's density, with springs that kept the electrode whole, the silica fully bonded and the layers from mixing. r²SCAN took the lowest of 3 such stacks, tried 28 local disturbances on it (none of the last round lowered it by over 0.06 eV), and relaxed its atoms and period. It is one model, and a real interface has many structures. A barrier comes from a straight line through the oxide's inner potentials, extended towards the metal, though in a glass they can bend. ", "method": "Plane-wave PAW DFT, with waves that fade out about a cutoff of 510 eV and end at 561, a shifted 2×2×1 k-mesh and 0.2 eV of Gaussian smearing, extrapolated to none. The meta-GGA r²SCAN and the screened hybrid HSE06 each relaxed all the atoms, and the meta-GGA LAK is a single point on r²SCAN's structures. Each functional's last run had a search for lower electronic states, and a free spin unless a note says otherwise. A hybrid gives the oxide the widest gap of these, and is the least suited to the metal. The learned potential PET-MAD relaxed 15 starts at this site. r²SCAN relaxed 3 of the resulting forms and the unrelaxed site, and then the lowest with its ions moved as for a higher and a lower charge. HSE06 began from r²SCAN's lowest, from any near rival of another charge, from the unrelaxed site, and with those moves if a level lay near the Fermi level. Before r²SCAN's lowest form was chosen, another learned potential relaxed 64 distortions of the best so far, which gave no new form to try. The lattice is the clean stack's. Every formation energy includes r²SCAN's step to a 4×4×1 mesh, which is +0.01 eV. The oxide's band edges are its bulk's in the same functional, lined up by the potential at its inner atoms. A glass's lie in the tails of its bands. The cell is neutral, so any charge on the defect comes from the electrodes, whose Fermi level sets it. Every value is for this cell's 8.0 × 10¹³ defects per cm², with no correction to a lone defect. Inside the oxide that density favours smaller charges, lowers a positive defect's levels and raises a negative one's. No value has vibrations or temperature.", "known_errors": "Against 10 measured barriers for electrons, in stacks with stoichiometric interfaces, HSE06 was 1.34 eV off on average (42% of their size), mostly too low. That failed our check, as it did no better between like cases than predicting no change. Against 8 measured barriers for electrons, in stacks with oxidised interfaces, HSE06 was 0.80 eV off on average (25% of their size), mostly too low. That failed our check, as it did no better between like cases than predicting no change. A defect's shift of the barrier had the measured sign in 9 of 9 cases in HSE06, as a median over sites, though 7 of those medians were under 0.1 eV. No formation energy or size of a shift was checked. Where this model's barriers differ from a real gate's, a defect inside the oxide can take another charge there, and its energy differs by about its charge times that. In r²SCAN, doubling the cell's area (at one k-point) lowered the formation energies of charged defects inside the oxide by 0.07 to 0.21 eV in HfO₂ (four cases, averaging 3.5% of their mean size) and by 0.4 to 0.5 eV in SiO₂ (three, 23%). It moved two in amorphous Al₂O₃ by −0.1 and +0.7 eV, the second of which had rebuilt the small cell's glass, and two at an interface by up to 0.06 eV. A harder search, from other random starts, agreed within 0.02 eV in 22 of 23 sampled cases, and lowered one O vacancy in a glass by 1.4 eV (23%). Both used only PET-MAD. Further starts from another learned potential lowered 5 of 50 cases by over 0.1 eV, by a median of 0.4 eV (19%) and up to 4.8, and the method says whether this case had those. No search annealed, so a lower form can still be missed, above all in a glass.", "notes": ["In the scavenging energy for a vacancy of N, the O ended 1.8 Å from that site, in a void beside it. "], "conventions": "A formation energy exchanges atoms with O₂ molecules. Edges and peaks count from the Fermi level, and the near atoms' places from the defect, with z rising through the oxide from interface 1 to 2. The barrier runs from the Fermi level to the oxide's conduction edge, and HSE06's is for its own relaxed stack. The bands' shift fades towards a far electrode because the two are shorted. The barrier's shift follows that of the bands back to the nearer interface, and a positive one raises the electrode's effective work function. A peak is one in the density of Kohn–Sham states on the oxide's atoms near the defect, between −5 and +2.8 eV, and isn't a charge transition level. An orbital of both spins that lay wholly on those atoms would count as two states. The energy of moving this site's O atom elsewhere is the vacancy's formation energy plus that of the O in its new place, in a separate cell with r²SCAN's structure, so the two don't interact. A negative scavenging energy means that the electrode's interior would take it. An O that is added at the interface often takes another's site and pushes that one along it or into the oxide, so its energy depends on this model's structure.", "the_site_in_the_clean_stack_in_r²SCAN": [{"atom": "O259", "bonds_angstrom": ["Si 1.59", "Si 1.62"], "bader_charge": -1.67}], "formation_energy_eV": {"HSE06": 5.22, "LAK": 5.34, "r²SCAN": 5.39}, "scavenging_energies_eV": {"between the electrode's inner atoms": {"HSE06": 4.52, "LAK": 3.17, "r²SCAN": 3.98}, "in a void beside a vacancy of N that the electrode already has": {"HSE06": 4.19, "LAK": 3.49, "r²SCAN": 3.87}}, "moving_its_O_to_the_nearer_interface_eV": {"HSE06": 1.85, "LAK": 1.46, "r²SCAN": 1.69}, "electron_barrier_of_the_clean_interface_eV": {"HSE06": 3.38, "LAK": 2.73, "r²SCAN": 3.01}, "shift_of_that_barrier_eV": {"HSE06": 0.06, "LAK": 0.03, "r²SCAN": 0.03}, "agreement_of_the_functionals": {"formation_energy": "the same sign in all, with a spread of 0.17 eV, or 3% of its mean size", "shift_of_the_barrier": "the same sign in all, with a spread of 0.03 eV"}, "relaxed_structure": {"HSE06": {"bonds_angstrom": {"Si188": {"O154": 1.64, "O178": 1.68, "O201": 1.69, "Si238": 2.41}, "Si238": {"O248": 1.63, "O273": 1.63, "O199": 1.65, "Si188": 2.41}}, "distances_across_the_vacancy_angstrom": {"Si188–Si238": {"now": 2.41, "clean": 3.03}}, "new_bonds_between_host_atoms_angstrom": {"Si188–Si238": 2.41}, "largest_move_of_a_host_atom_angstrom": {"within 5 Å": 0.54, "beyond": 0.73}, "near_atoms_angstrom": {"Si188": [-0.23, 0.23, 1.16], "Si238": [0.65, 0.97, -0.96], "O178": [-0.7, -1.22, 1.87], "O273": [-0.56, 1.5, -1.92], "O154": [0.92, 0.78, 2.21], "O201": [-1.72, 0.87, 1.64], "O199": [1.58, 0.08, -1.98], "O248": [1.62, 2.16, -0.42], "O173": [2.09, -2.03, -0.24], "O159": [0.19, -2.45, -2.08], "Si144": [-1.79, -0.33, 2.79], "Si245": [1.23, -3.16, -1.05], "O276": [-2.77, -1.24, -1.95], "O256": [-2.84, -2.42, 0.44], "Si213": [0.68, 0.72, 3.83], "Si244": [3.63, -1.56, -0.47], "O180": [0.25, -4.0, -0.1]}}, "r²SCAN": {"bonds_angstrom": {"Si188": {"O154": 1.65, "O178": 1.69, "O201": 1.7, "Si238": 2.41}, "Si238": {"O248": 1.63, "O273": 1.64, "O199": 1.65, "Si188": 2.41}}, "distances_across_the_vacancy_angstrom": {"Si188–Si238": {"now": 2.41, "clean": 3.02}}, "new_bonds_between_host_atoms_angstrom": {"Si188–Si238": 2.41}, "largest_move_of_a_host_atom_angstrom": {"within 5 Å": 0.54, "beyond": 0.81}}}, "electrons": {"HSE06": {"oxide_edges_nearest_the_defect_in_the_clean_stack_eV": {"valence": -4.1, "conduction": 3.37}, "those_edges_as_the_layer_of_defects_shifts_them_eV": {"valence": -4.12, "conduction": 3.35}, "peaks_that_it_adds_in_that_gap": [{"eV": -3.52, "state": "filled", "states_on_the_near_atoms": 0.4, "mostly_on": ["O178", "O201"]}], "bader_electrons_gained_by_the_electrode": 0.0, "bader_charges": {"Si188": 2.36, "Si238": 2.62}, "their_changes_from_the_clean_stack": {"Si188": -0.94, "Si238": -0.71}, "spin_on_the_near_atoms_muB": 0.0, "shift_of_the_oxide's_bands_eV_by_distance_from_that_interface": {"4 Å": -0.02, "8 Å": 0.04, "10 Å": 0.01, "13 Å": 0.02, "16 Å": 0.01}}, "LAK": {"oxide_edges_nearest_the_defect_in_the_clean_stack_eV": {"valence": -3.5, "conduction": 2.72}, "those_edges_as_the_layer_of_defects_shifts_them_eV": {"valence": -3.53, "conduction": 2.69}, "peaks_that_it_adds_in_that_gap": [{"eV": -2.91, "state": "filled", "states_on_the_near_atoms": 0.4, "mostly_on": ["O178", "O201"]}], "bader_electrons_gained_by_the_electrode": 0.01, "bader_charges": {"Si188": 2.39, "Si238": 2.65}, "their_changes_from_the_clean_stack": {"Si188": -0.97, "Si238": -0.73}, "spin_on_the_near_atoms_muB": 0.0, "shift_of_the_oxide's_bands_eV_by_distance_from_that_interface": {"4 Å": -0.03, "8 Å": 0.03, "10 Å": 0.0, "13 Å": 0.03, "16 Å": 0.02}}, "r²SCAN": {"oxide_edges_nearest_the_defect_in_the_clean_stack_eV": {"valence": -3.36, "conduction": 3.0}, "those_edges_as_the_layer_of_defects_shifts_them_eV": {"valence": -3.39, "conduction": 2.97}, "peaks_that_it_adds_in_that_gap": "none found", "bader_electrons_gained_by_the_electrode": -0.01, "bader_charges": {"Si188": 2.37, "Si238": 2.62}, "their_changes_from_the_clean_stack": {"Si188": -0.95, "Si238": -0.73}, "spin_on_the_near_atoms_muB": 0.0, "shift_of_the_oxide's_bands_eV_by_distance_from_that_interface": {"4 Å": -0.03, "8 Å": 0.03, "10 Å": 0.0, "13 Å": 0.02, "16 Å": 0.02}}}, "run_times": ["search of the defect's forms with the learned potential PET-MAD, 5 runs (280 to 282 atoms): 229 to 594 s each on 16 vCPUs (AMD EPYC, Intel Xeon).", "relaxation with r²SCAN, 24 runs (280 to 282 atoms): 135 to 1,531 s each on 16 vCPUs (AMD EPYC, Intel Xeon).", "single point with r²SCAN, 12 runs (280 to 282 atoms): 289 to 1,458 s each on 32 vCPUs (AMD EPYC).", "relaxation with r²SCAN, 6 runs (280 atoms): 601 to 1,096 s each on 32 vCPUs (AMD EPYC, Intel Xeon).", "relaxations with a learned potential, and not DFT, 5 runs (280 to 282 atoms): 13 to 16 s each on one shared H100.", "single point with HSE06, 6 runs (280 to 282 atoms): 190 to 238 s each on one H200.", "relaxation with HSE06, 4 runs (280 to 281 atoms): 39 to 93 s each on one H200.", "single point with LAK, 6 runs (280 to 282 atoms): 858 to 1,720 s each on 32 vCPUs (AMD EPYC, Intel Xeon).", "survey of an interstitial's places with the learned potential PET-MAD, 2 runs (282 atoms): 167 to 201 s each on 16 vCPUs (AMD EPYC).", "single point with PBEsol, 5 runs (280 to 282 atoms): 390 to 928 s each on 32 vCPUs (AMD EPYC).", "single point with HSE06 (281 atoms): 249 s on one H100."]}